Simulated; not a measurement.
{"formula": "YbCrO3", "space_group": "Pnma", "property": "refractive index and optical absorption", "method": {"name": "r²SCAN+U by independent particles, moved to HSE06's gap, without excitons, local fields, phonons or spin–orbit coupling", "program": "dft", "known_error": "We have no test on compounds of ytterbium, and in our tests on 54 other crystals with direct gaps over 1.2 eV, it missed the refractive index measured below the gap by 3% on average."}, "notes": ["Spin–orbit coupling, which is left out, splits a partly filled f shell, and may change the gap and this spectrum markedly.", "HSE06 can hold up moments and open a false gap in a compound that is really a metal, as many with one d electron or a mixed valence are.", "The onsets share the error of HSE06's gap. In our tests on 44 magnetic insulators of 3d metals, HSE06 missed the measured gap, mostly an edge of absorption, by 0.7 eV on average, and was usually too wide.", "Coordinates of k are in the reciprocal axes of the conventional cell.", "The remaining notes are on the crystal's structure and ground state.", "r²SCAN binds trivalent Yb too weakly, by about 0.6 eV for each Yb atom beyond its usual error, and divalent YbCl₂ by 0.4, in our tests against measurement. It also puts Yb's filled 4f levels too high, which narrows the gap of a compound of divalent Yb or closes it.", "Beside the open 4f shell of trivalent Ce, Eu or Yb, the gap in r²SCAN+U usually opens at the 4f levels, and was 4 to 8 times too narrow in our tests on five oxides.", "r²SCAN+U can choose the wrong magnetic order, or give one to a crystal that really has none."], "caution": "Some of these results are doubtful; see the notes after them.", "values": {"refractive_index_at_long_wavelengths": 2.15, "electronic_permittivity": 4.62, "refractive_index_at_589_nm": 2.23, "refractive_index_at_589_nm_by_polarisation": {"along a": 2.33, "along b": 2.23, "along c": 2.13}, "birefringence_at_long_wavelengths": 0.147, "birefringence_at_589_nm": 0.201, "abbe_number": 17, "onset_of_direct_absorption_at_1_per_μm_eV": 3.58, "onset_above_band_gap_eV": 0.02, "onset_of_direct_absorption_at_10_per_μm_eV": 3.62, "direct_absorption_at_589_nm_per_μm": 0, "efficiency_of_an_ideal_solar_cell_0.5_μm_thick_by_direct_absorption_percent": 0.9}, "structure": {"cell": {"a": 5.492, "b": 7.489, "c": 5.202}, "sites": [["Yb", "4c", 0.0705, 0.25, 0.4782], ["Cr", "4a", 0, 0, 0], ["O", "4c", 0.4609, 0.25, 0.6137], ["O", "8d", 0.1982, 0.5584, 0.6935]], "relaxed_in": "r²SCAN+U (U = 1 eV on Cr)", "starting_structure": "a calculated one from the Materials Project"}, "ground_state": {"method": "r²SCAN+U", "program": "dft", "energy_above_hull_meV_per_atom": 0, "magnetic_order": "antiferromagnetic", "kind_of_order_is_decided_in_this_method": false}, "notes_on_the_results": {"notes": ["The shift to HSE06's gap, of 3.22 eV, is probably set by d or f levels. It would then be false for the other transitions, and this spectrum far from the real one.", "Every transition is moved up by 3.22 eV, which makes the least direct gap 3.58 eV, as in HSE06. That is also its band gap, to within 0.02 eV.", "The transition across r²SCAN+U's least direct gap, at the zone-boundary point k = (0, 0.5, 0.5), is forbidden or nearly so: its Kane energy 2|p|²/m is under 0.01 eV. No transition at that point up to 3.0 eV higher has a mean Kane energy of 1 eV. But absorption is strong just above that gap, so the transition across the least direct gap doesn't describe the edge.", "The polarisations' onsets lie close together: their spread, from where one reaches 1 per μm to where all do, is 0.01 eV.", "Up to 11 eV, the mean ε₂, smoothed, has peaks of 6.9 at 3.8 eV, 0.49 at 5.2 eV, 4.6 at 9.1 eV and 5.9 at 10.7 eV.", "The shift exceeds the gap that it corrects, so the strength of the absorption near the edge is uncertain. Where that absorption is strong, the index is uncertain too, even at long wavelengths. In a magnet one shift for all transitions is crude, and those within an ion's own shell, which colour many such crystals, are missing. Its magnetic order, with its orbitals, has less symmetry than the given structure, and so adds to any difference between polarisations. Domains, or warmth, would average that part out. r²SCAN+U misplaces the f levels of Yb, so the transitions from or to them are unreliable.", "The remaining notes are on the crystal's structure and ground state.", "The magnetic order is undecided, since the lowest states are too close to rank with confidence.", "In its magnetic order, a distortion shifts atoms by up to 0.05 Å, which is averaged out in the structure that is given."]}, "run_times": {"this_property": ["HSE06 single point with band energies (20 atoms, 36 k-points, bands at 9 k-points, spin-polarised): 30 min on 16 vCPUs (AMD EPYC).", "r²SCAN+U single point with independent-particle optics, with its SCF unconverged, 4 runs (20 atoms, 192 k-points, spin-polarised): from 7.0 min (91 empty bands) to 14 min (1 k-point for the optics, 63 empty bands) on 16 vCPUs (AMD EPYC), summing to 43 min.", "r²SCAN+U single point with independent-particle optics, 2 runs (20 atoms, 192 k-points, spin-polarised): 9.2 min (1 k-point for the optics, 63 empty bands) and 39 min (91 empty bands) on 32 vCPUs (AMD EPYC).", "Together these used 45 vCPU-hours."]}}